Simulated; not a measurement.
{"formula": "La2MgPdO6", "space_group": "P2_1/c", "property": "large polarons", "method": {"name": "r²SCAN, by Fröhlich's model and Feynman's solution of it, from the band masses, the Born charges and the vibrations at Γ", "program": "dft", "known_error": "In our tests on six simple semiconductors and halides, the electrons' coupling lay within 20% of the value that follows from measurements in five (listed by Devreese, arXiv:cond-mat/0004497) and was half of it in CuCl (whose measured phonon we took from memory), and holes, edges of d or f bands and compounds of Pb, Bi or Po weren't tested."}, "notes": ["Masses are in electron masses, at the polar phonons' energy from each band edge, and α is the Fröhlich coupling. The model leaves out short-range forces, which can trap a carrier whatever its α.", "Here k is in the reciprocal vectors of the cell that is given.", "The remaining notes are on the crystal's structure and ground state.", "In our tests on compounds of Rh, Ir, Pd, Pt or Au with oxygen or a halogen, the gap in r²SCAN was typically 30 to 50% narrower than HSE06's, which may itself be too wide."], "values": {"electron_frohlich_coupling": null, "electron_polaron_binding_meV": null, "electron_polaron_mass_m_e": null, "hole_frohlich_coupling": 3.97, "hole_polaron_binding_meV": 226, "hole_polaron_mass_m_e": 8.6, "mean_longitudinal_polar_phonon_meV": 54}, "structure": {"cell": {"a": 5.579, "b": 5.611, "c": 9.656, "beta": 125.22}, "sites": [["La", "4e", 0.2581, 0.0384, 0.7499], ["Mg", "2a", 0, 0, 0], ["Pd", "2d", 0.5, 0, 0.5], ["O", "4e", 0.1731, 0.017, 0.253], ["O", "4e", 0.2587, 0.71, 0.0429], ["O", "4e", 0.3346, 0.2155, 0.0433]], "relaxed_in": "r²SCAN", "starting_structure": "a calculated one from the Alexandria database"}, "ground_state": {"method": "r²SCAN", "program": "dft", "energy_above_hull_meV_per_atom": 0, "magnetic_order": "none"}, "notes_on_the_results": {"notes": ["ε∞ is 5.51 and ε₀ is 20.0, and 1/ε∞ − 1/ε₀, as a mean over directions, is 0.132. The longitudinal polar modes that screen most lie between 26 and 83 meV. One mean stands for them only roughly.", "Electrons, at Γ: the conductivity mass is 1.8, and α uses ⟨√m⟩² = 1.8. Summed over the polar modes, α is 2.87, and with a mean phonon of 54 meV the length √(ħ/2mω) is 6.3 Å. The polaron is bound by 161 meV, and its mass is 3.2. None of these numbers for the electrons counts as a value, since in r²SCAN another valley, or a flat stretch of the band, lies within 0.05 eV of their edge, and the model leaves that out.", "Holes, at the zone-boundary point k = (0.5, 0.5, −0.5): the conductivity mass is 3.1, and α uses ⟨√m⟩² = 3.4, over 2 bands. Summed over the polar modes, α is 3.97, and with a mean phonon of 54 meV the length √(ħ/2mω) is 4.6 Å. The polaron is bound by 226 meV, and its mass is 8.6. The bands' mixing, which is left out, would make the polaron heavier. By direction and band, the masses run from about 1.9 to 10 or more, so one mass stands for them only roughly. So heavy a carrier, with so short a length, may really be a small polaron, which this model doesn't describe. Another valley, 0.06 eV further from the gap, is left out."]}, "run_times": {"this_property": ["r²SCAN DFPT Γ-point phonons, permittivity and Born charges with their ground state (20 atoms, 75 k-points, 144-point k-mesh for the field's response in a reduced basis): 23 min on 16 vCPUs (Intel Xeon).", "r²SCAN single point with band energies, 2 runs (20 atoms, 36 k-points, bands at 105 k-points): 22 to 24 s each on 16 vCPUs (AMD EPYC).", "r²SCAN single point with band energies, 5 runs (20 atoms, 36 k-points): from 20 s to 29 s (both of those: bands at 5 k-points) on 4 vCPUs (Intel Xeon), summing to 2.1 min.", "Together these used 6.4 vCPU-hours."]}}